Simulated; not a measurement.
{"formula": "CeScI6", "space_group": "P-31m", "property": "band gap", "method": {"name": "HSE06, without phonons or spin–orbit coupling", "program": "dft", "known_error": "We have no test on such magnets, and in our tests on 44 magnetic insulators of 3d metals HSE06 missed the measured gap by 0.7 eV on average."}, "notes": ["Spin–orbit coupling, which is left out, splits a partly filled f shell, and may change this gap markedly.", "The remaining notes are on the crystal's structure and ground state.", "r²SCAN leaves the 4f electron of trivalent Ce at the Fermi level, which can make an insulator a metal. A partly filled 4f shell has several states in r²SCAN, and a calculation can end in one that is up to 0.1 eV per atom above the lowest.", "r²SCAN+rVV10 can choose the wrong magnetic order, or give one to a crystal that really has none."], "caution": "The crystal's structure or ground state is in some doubt; see the notes after the results.", "values": {"band_gap_eV": 2.4, "gap_type": "direct", "valence_top_at": "K", "conduction_bottom_at": "K", "least_direct_gap_eV": 2.4, "band_gap_with_spin_orbit_eV": null}, "structure": {"cell": {"a": 7.292, "c": 7.537}, "sites": [["Ce", "1a", 0, 0, 0], ["Sc", "1b", 0, 0, 0.5], ["I", "6k", 0.3231, 0, 0.2746]], "relaxed_in": "r²SCAN+rVV10", "starting_structure": "a calculated one from the Alexandria database"}, "ground_state": {"method": "r²SCAN+rVV10", "program": "dft", "energy_above_hull_meV_per_atom": 74, "band_gap_eV": 0.87, "band_gap_with_spin_orbit_eV": 0.81, "magnetic_order": "ferromagnetic", "kind_of_order_is_decided_in_this_method": false}, "notes_on_the_results": {"notes": ["Both edges belong to the majority spin.", "HSE06 with spin–orbit coupling isn't set up here for magnets. The change that the coupling makes in r²SCAN+rVV10 would leave a gap of 2.34 eV, but what it does to this partly filled shell there needn't hold in HSE06.", "The remaining notes are on the crystal's structure and ground state.", "The crystal's relaxation began in space group C2/m with 8 atoms in the primitive cell, and ended within 0.03 Å of the higher symmetry of space group P-31m.", "The magnetic order is undecided, since the runs disagree on how the lowest states rank.", "The magnetic order is in doubt, since the runs that ranked the orders may have filled the orbitals differently."]}, "run_times": {"this_property": ["HSE06 single point with band energies (8 atoms, 3×3×3 k-mesh, bands at 4 k-points, spin-polarised): 97 s on 16 vCPUs (Intel Xeon)."]}}